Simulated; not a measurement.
{"formula": "YZrCu4", "space_group": "P4/mmm", "property": "magnetic ground state among collinear orders", "method": {"name": "r²SCAN", "program": "dft", "known_error": "On metals with no moment on V to Ni or in an f shell in our tests, it told rightly whether a magnet has a net moment or is an antiferromagnet in 4 of 7, gave moments to 7 of 18 that have no magnetic order, and made weak magnets' moments several times too large. Its competing phases and elements may have used any of our builds. Put on one zero, their energies agreed within 0.13 meV per atom in nine of ten, but about one magnetic run in fifty ended in another state."}, "notes": ["The moments are spins alone, and a site's is that within a sphere whose radius is about 0.4 of its atom's shortest bond.", "A label such as Cu1 counts that element's sites, in the structure's order.", "r²SCAN can give a metal moments that are too large, or that the real one lacks, and can choose the wrong order."], "caution": "Some of these results are doubtful; see the notes after them.", "values": {"magnetic_order": "antiferromagnetic", "kind_of_order_is_decided_in_this_method": false, "net_moment_μB_per_formula_unit": 0.0, "site_moments_μB": {"Zr": [0.19, -0.19], "Cu1": [0.03, -0.03]}, "list_of_orders": [{"order": "the ground state's order (spins opposed in all of the Zr–Zr pairs at 8.68 Å)", "energy_meV_per_magnetic_atom": -2.0}, {"order": "parallel spins", "energy_meV_per_magnetic_atom": 0}, {"order": "no moments", "energy_meV_per_magnetic_atom": 25}]}, "structure": {"cell": {"a": 3.355, "c": 8.683}, "sites": [["Y", "1a", 0, 0, 0], ["Zr", "1d", 0.5, 0.5, 0.5], ["Cu", "2g", 0, 0, 0.3298], ["Cu", "2h", 0.5, 0.5, 0.1936]], "relaxed_in": "r²SCAN", "starting_structure": "a calculated one from the Open Quantum Materials Database"}, "ground_state": {"method": "r²SCAN", "program": "dft", "energy_above_hull_meV_per_atom": 87}, "notes_on_the_results": {"notes": ["By their coarse meshes of k-points, the list's energies can be several meV off.", "The magnetic order is undecided, since the lowest states are too close to rank with confidence. One of them has a net moment of 0.4 μB per formula unit, and the values are for another. Spins are parallel out to 7.50 Å, and opposed in all of the Zr–Zr pairs at 8.68 Å and in all at 9.31 Å. The spins form alternating (001) layers, 8.7 Å apart.", "This is the lowest state found from eight collinear starts. The list's distances and energies, per Zr, are from rougher runs with fewer k-points, on the structure relaxed from parallel spins. With the full k-points, and relaxed only where that promised a gain, this state lies 1.8 meV per Zr below parallel spins. Relaxing this order promised next to no gain, so its structure is the one to which the parallel start relaxed."]}}